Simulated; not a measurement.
{"formula": "SrZrWO6", "space_group": "P-31c", "property": "Seebeck coefficient against doping and temperature", "of": {"carriers": "electrons"}, "method": {"name": "Boltzmann equation at a constant relaxation time, on HSE06's bands with spin–orbit coupling, as our own script fitted them to its levels and r²SCAN's", "program": "The DFT code and BoltzTraP2 26.3.1", "known_error": "In our only tests with gaps over 1 eV in r²SCAN, on three oxides and TiCoSb, whose gaps reach 2.2 eV, it fell short of all 14 measured coefficients, typically by a third. Our checks add no k-points between the lines that a note describes, so a value can occasionally be off by several times what they show, above all where many bands cross near an edge, as in a supercell."}, "notes": ["Each mass is that of one parabolic band with as many electrons and the same conductivity or Seebeck coefficient.", "The values without an axis are for grains of all orientations side by side.", "While one sign of carrier conducts, the coefficient depends on how the relaxation time changes with energy, and not on its length. The second set of values has scattering in proportion to the density of states, which in doped crystals missed measurements by more, nearly always falling short, and sometimes had the wrong sign.", "Doping only moves the Fermi level in the static crystal's bands, which is crude at 10²¹ per cm³. Phonon drag and polarons are left out, and whether the crystal can be so doped or so heated isn't calculated.", "The remaining notes are on the crystal's structure and ground state.", "In a wide-gap oxide of Ti, V, Nb, Ta, Mo or W, the gap in r²SCAN is typically 0 to 15% below the measured edge of absorption, by our tests."], "caution": "Some of these results are doubtful; see the notes after them.", "structure": {"cell": {"a": 5.379, "c": 10.501}, "sites": [["Sr", "2b", 0, 0, 0], ["Zr", "2c", "1/3", "2/3", 0.25], ["W", "2d", "2/3", "1/3", 0.25], ["O", "12i", 0.0231, 0.3895, 0.6465]], "relaxed_in": "r²SCAN", "starting_structure": "a calculated one from the Alexandria database"}, "values": {"net_doping_per_cm3": [1e+18, 1e+19, 1e+20, 1e+21], "seebeck_coefficient_microvolt_per_K": {"300 K": [-687, -490, -298, -134], "600 K": [-790, -592, -394, -201], "900 K": [-834, -636, -438, -241]}, "seebeck_coefficient_with_scattering_by_density_of_states_microvolt_per_K": {"300 K": [-590, -392, -199, -28], "600 K": [-712, -513, -316, -125], "900 K": [-776, -578, -380, -187]}, "seebeck_coefficient_by_axis_microvolt_per_K": {"a": {"300 K": [-693, -496, -304, -138], "600 K": [-793, -594, -396, -203], "900 K": [-837, -638, -440, -244]}, "c": {"300 K": [-676, -478, -287, -124], "600 K": [-785, -587, -390, -198], "900 K": [-829, -631, -433, -236]}}, "conductivity_over_relaxation_time_1e18_per_ohm_m_s": {"300 K": [0.0045, 0.044, 0.42, 2.8], "600 K": [0.0018, 0.018, 0.18, 1.6], "900 K": [0.0012, 0.012, 0.12, 1.1]}, "conductivity_over_relaxation_time_by_axis_1e18_per_ohm_m_s": {"a": {"300 K": [0.0044, 0.044, 0.41, 2.9], "600 K": [0.0019, 0.019, 0.18, 1.6], "900 K": [0.0012, 0.012, 0.12, 1.1]}, "c": {"300 K": [0.0046, 0.046, 0.43, 2.7], "600 K": [0.0018, 0.018, 0.17, 1.5], "900 K": [0.0011, 0.011, 0.11, 1.0]}}, "fermi_level_above_the_conduction_band_bottom_eV": {"300 K": [-0.14, -0.08, -0.02, 0.05], "600 K": [-0.37, -0.26, -0.14, -0.01], "900 K": [-0.62, -0.44, -0.26, -0.08]}, "conductivity_mass_in_electron_masses": {"300 K": [6.3, 6.4, 6.8, 9.9], "600 K": [15, 15, 16, 18], "900 K": [24, 24, 24, 26]}, "seebeck_mass_in_electron_masses": {"300 K": [4.5, 4.5, 4.7, 5.2], "600 K": [5.0, 5.0, 5.0, 4.9], "900 K": [4.7, 4.7, 4.7, 4.5]}, "highest_power_factor_over_relaxation_time_1e10_W_per_m_K2_s": {"300 K": 5.5, "600 K": 6.3, "900 K": 6.3}, "doping_at_that_power_factor_per_cm3": {"300 K": 5e+20, "600 K": 1e+21, "900 K": 1e+21}, "seebeck_coefficient_at_that_power_factor_microvolt_per_K": {"300 K": -175, "600 K": -201, "900 K": -241}, "gap_of_these_bands_eV": 5.0}, "ground_state": {"method": "r²SCAN", "program": "dft", "energy_above_hull_meV_per_atom": 105, "magnetic_order": "none"}, "notes_on_the_results": {"notes": ["The electrons are so heavy that they may hop rather than move in bands, which the calculation assumes.", "The bands are r²SCAN's, corrected by a fit to HSE06's own levels at 35 k-points. Near the edges the fit misses a point that is left out of it by about 2 meV, on average.", "The bands have a gap of 5.00 eV.", "Within 0.3 eV of their bottom, the conduction bands have minima at Γ (one valley), at M (one valley, 0.07 eV higher), at L (3 valleys, 0.11 eV higher) and at a point near k = (0.67, −0.33, 0.28) (2 valleys, 0.23 eV higher). Here k is in the reciprocal axes of the conventional cell. Valleys with a barrier of under 15 meV between them count as one. Where two bands cross, the interpolation can make the crossing look like a valley.", "The sums count the calculated bands' states within 1.2 eV of the band edges, with BoltzTraP2's limit on the Fermi function's argument (fd._FD_XMAX) set to 60. For the second set, our script finds the mean squared velocity at each energy in bins of 0.005 meV, on up to eight randomly shifted k-meshes.", "BoltzTraP2 interpolated the bands from 109 k-points that symmetry leaves distinct, and misses further points near the edges by about 3 meV. The crystal's lattice planes lie up to 10.5 Å apart, so each k-point near a band edge was put on a line of 16 across the zone, at right angles to those planes. As a check, the sums were repeated with lines of half as many, and with a Fourier series that is smoother from one line to the next, each time with other random shifts. That changes the given tables of Seebeck coefficients and conductivities by 3% or less, with a coefficient's size taken as at least 86 μV/K and at most 500.", "The highest power factor is sought among the dopings of 10¹⁷ to 10²¹ per cm³ that give the coefficient the carriers' own sign, and leave the Fermi level within 0.5 eV of the gap. At 600 and 900 K it is still rising at one of those limits."]}, "run_times": {"this_property": ["r²SCAN+SOC single point with band energies, 3 runs (18 atoms, 48 k-points): from 19 s (bands at 28 k-points) to 24 s (bands at 35 k-points) on 16 vCPUs (Intel Xeon), summing to 66 s.", "Gaussian-process model of a hybrid's correction to the bands, 3 runs: 1 s each on 4 vCPUs (AMD EPYC), summing to 3 s.", "HSE06+SOC single point with band energies, 2 runs (18 atoms, 18 k-points, light settings): 5.1 min (bands at 11 k-points) and 5.8 min (bands at 18 k-points) on 16 vCPUs (Intel Xeon).", "r²SCAN+SOC single point with band energies (18 atoms, 48 k-points, bands at 84 k-points): 78 s on 16 vCPUs (Intel Xeon).", "BoltzTraP2, band interpolation and Boltzmann transport, 3 runs (18 atoms, 20 bands): from 29 s (109 irreducible k-points) to 32 s (57 irreducible k-points) on 4 vCPUs (AMD EPYC), summing to 93 s.", "BoltzTraP2, band interpolation and search for valleys (18 atoms, 20 bands, 31 irreducible k-points): 2 s on 4 vCPUs (AMD EPYC).", "Together these used 3.7 vCPU-hours."]}}